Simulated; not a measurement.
{"formula": "CaWO4", "space_group": "I4_1/a", "property": "band gap under pressure", "method": {"name": "r²SCAN, from cells of slightly less and more volume with the shape and atoms relaxed, at 0 K", "program": "dft", "known_error": "In our tests of r²SCAN on nine mostly stiff crystals without moments, the gap's dE/d ln V was on average 1.0 eV from the measured one and its dE/dP 7 meV per GPa, though a soft crystal's error per GPa can be many times that."}, "notes": ["The slopes leave out spin–orbit coupling, which can change them.", "The remaining notes are on the crystal's structure and ground state.", "In a wide-gap oxide of Ti, V, Nb, Ta, Mo or W, the gap in r²SCAN is typically 0 to 15% below the measured edge of absorption, by our tests."], "caution": "Some of these results are doubtful; see the notes after them.", "values": {"gap_slope_with_pressure_meV_per_GPa": -7.9, "gap_slope_with_log_volume_eV": 0.66, "least_direct_gap_slope_with_log_volume_eV": 0.66, "hydrostatic_bulk_modulus_GPa": 84.3}, "measured": ["The measured bulk modulus is 74 ± 7 GPa, at room temperature, by x-ray diffraction under pressure, on a powder (Errandonea et al., arXiv:cond-mat/0504133, 2005).", "Crystals usually soften as they warm, so a modulus that is measured at room temperature tends to lie below the true one at 0 K.", "Measured: bulk modulus 78 GPa.", "Measured: bulk modulus 76.5 GPa (scheelite, single crystal, 298 K, adiabatic).", "Measured: bulk modulus 74 GPa (scheelite, powder, ADXRD in diamond-anvil cell).", "Measured: pressure slope of the gap -2.1 meV/GPa (scheelite, direct gap)."], "structure": {"origin_choice": 2, "cell": {"a": 5.241, "c": 11.345}, "sites": [["Ca", "4a", 0, 0.25, 0.125], ["W", "4b", 0, 0.25, 0.625], ["O", "16f", 0.1539, 0.0086, 0.7109]], "relaxed_in": "r²SCAN", "starting_structure": "a measured one from the Crystallography Open Database"}, "ground_state": {"method": "r²SCAN", "program": "dft", "energy_above_hull_meV_per_atom": 0, "band_gap_eV": 4.6, "band_gap_with_spin_orbit_eV": 4.56, "magnetic_order": "none"}, "notes_on_the_results": {"notes": ["With 2% less and more volume (steps of 0.02 in ln V), and the shape and atoms relaxed, the pressure changes by +1.78 and −1.59 GPa, which is a bulk modulus of 84.3 GPa. Each 1% of volume changes a by 0.29% and c by 0.41%.", "The r²SCAN gap changes by −10 meV when squeezed and by +16 meV when stretched, so dE/d ln V is 0.66 eV and dE/dP is −7.9 meV per GPa. The two sides differ, so that slope is rough.", "The gap stays direct, so the least direct gap has nearly the same slope.", "A slope of under 1 eV in the volume is within the method's error, so even its sign is unsure.", "The remaining notes are on the crystal's structure and ground state.", "An estimate puts this formula's other structure higher. It rests on a stored DFT result in the DFT code's r²SCAN+rVV10, shifted by a fit to the scale of the DFT code's r²SCAN. Only the shift depends on a structure that a learned potential relaxed."]}, "run_times": {"this_property": ["r²SCAN relaxation in a fixed cell, 7 runs (12 atoms, 245 k-points): from 8 s (1 step) to 24 s (2 steps) on 16 vCPUs, summing to 90 s.", "r²SCAN single point with band energies, 3 runs (12 atoms, 75 k-points, bands at 24 k-points): 7 to 8 s each on 4 vCPUs, summing to 22 s.", "Together these used 25 vCPU-minutes."]}}